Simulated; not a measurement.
{"formula": "ReHCl6", "space_group": "P-1", "property": "electric field gradients and quadrupole couplings", "method": {"name": "r²SCAN+rVV10", "program": "our DFT code", "known_error": "In our tests on 74 crystals, none a known magnet or with a U, 83 quadrupole couplings lay typically 10% from the measured ones, but small ones can be far off, and in four salts with nearly degenerate d orbitals Fe's Mössbauer splittings were mostly 1.6 to 3 times too large."}, "notes": ["The gradients are for atoms at rest. Vzz is the tensor's principal value of largest size. A coupling is the size of eQVzz/h, for the isotope's tabulated quadrupole moment Q (Stone, IAEA, INDC(NDS)-0833, 2021). A site's number counts its element's sites in the structure's order. The gradients are calculated with harder PAW data than usual, which can change the gradients at elements other than Re by about a tenth.", "Spin–orbit coupling is left out, which can move the gradients at and beside Re. In our tests it moved some heavy elements' by next to nothing, and Bi's in Bi₂Se₃ by over half.", "The gradients are those of the magnetic state, whose order, uneven filling of the orbitals or slight distortion can give a site a gradient or an asymmetry that the structure's symmetry forbids. Where it makes a site's atoms differ, the largest is given. An NQR line leaves out the hyperfine field of that order, which would split it.", "Our tests had no ²H.", "The remaining notes are on the crystal's structure and ground state.", "Without a U, the gap in r²SCAN+rVV10 of a compound with moments on an open d shell can be several times too narrow.", "The magnetic orders were compared without spin–orbit coupling, which is strong on Re, and can change which is lowest.", "r²SCAN+rVV10 can choose the wrong magnetic order, or give one to a crystal that really has none."], "structure": {"cell": {"a": 6.106, "b": 6.087, "c": 6.422, "alpha": 64.27, "beta": 65.58, "gamma": 59.19}, "sites": [["Re", "1a", 0, 0, 0], ["H", "1d", 0.5, 0, 0], ["Cl", "2i", 0.0923, 0.7722, 0.7501], ["Cl", "2i", 0.2275, 0.6124, 0.2448], ["Cl", "2i", 0.396, 0.0727, 0.7842]], "relaxed_in": "r²SCAN+rVV10", "starting_structure": "a calculated one from the Alexandria database"}, "values": {"sites": {"Re": {"Vzz_1e21_V_per_m2": 1.77, "asymmetry": 0.63, "Vzz_axis": "at 66° to its shortest bond (to Cl)", "isotope": "187Re", "quadrupole_coupling_size_MHz": 82.9, "highest_NQR_line_MHz": 23.3}, "H": {"Vzz_1e21_V_per_m2": 0.52, "asymmetry": 0.38, "isotope": "2H", "quadrupole_coupling_size_MHz": 0.036, "highest_NQR_line_MHz": 0.03}, "Cl1": {"Vzz_1e21_V_per_m2": 12.1, "asymmetry": 0.41, "isotope": "35Cl", "quadrupole_coupling_size_MHz": 23.8, "highest_NQR_line_MHz": 12.2}, "Cl2": {"Vzz_1e21_V_per_m2": 12.0, "asymmetry": 0.34, "isotope": "35Cl", "quadrupole_coupling_size_MHz": 23.7, "highest_NQR_line_MHz": 12.1}, "Cl3": {"Vzz_1e21_V_per_m2": -17.5, "asymmetry": 0.58, "isotope": "35Cl", "quadrupole_coupling_size_MHz": 34.5, "highest_NQR_line_MHz": 18.2}}}, "ground_state": {"method": "r²SCAN+rVV10", "program": "our DFT code", "energy_above_hull_meV_per_atom": 15, "magnetic_order": "antiferromagnetic"}, "repeats": [{"of": "a calculation of field gradients", "report": ["Electric field gradients at Re, by VASP in r²SCAN+rVV10, for the crystal at rest. Vzz is the tensor's principal value of largest size, in 10²¹ V/m², and η its asymmetry. C_Q is the size of eQVzz/h, for ¹⁸⁷Re, which has spin 5/2 and Q = +1940 mb. Every atom is held where it was in our DFT code's calculation of the field gradients.", "Re: Vzz = +9.11 towards a neighbouring Cl and η = 0.06, so ¹⁸⁷Re has C_Q = 427 MHz and its highest NQR line at 128 MHz.", "Vzz at other sites: H +0.54, Cl1 +11.7, Cl2 +11.7, Cl3 −17.1.", "Spin–orbit coupling is left out, which can move the gradients at and beside Re.", "In our tests in r²SCAN, gradients of over 10²¹ V/m² differed between the two codes by 2.5% in the median, and by 14% or more at one site in ten. At Re, our DFT code's come from harder PAW data than its usual ones.", "The number of sites follows from the structure, which the repeat holds, so it isn't checked."]}], "notes_on_the_results": {"notes": ["By Löwdin's projections, Re's d orbitals hold 5.24 electrons, and dxy + dx²−y² − (dxz + dyz)/2 − dz² is −0.22, with z along the axis of Vzz. These counts move charge from anions to cations, so they compare only between sites with like neighbours, and to about 0.03 electron. A positive imbalance makes Vzz more positive, but uneven p orbitals, which aren't counted, often outweigh it."]}, "run_times": {"this_property": ["Our DFT code, r²SCAN+rVV10 single point with electric field gradients (16 atoms, 105 k-points, spin-polarised, 800 eV cutoff): 31 s on 16 vCPUs (AMD EPYC).", "Our DFT code, r²SCAN+rVV10 single point (16 atoms, 105 k-points, spin-polarised): 33 s on 16 vCPUs (Intel Xeon).", "Together these used 17 vCPU-minutes."]}}